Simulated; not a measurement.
{"formula": "Cs3Sb", "space_group": "P6_3/mmc", "property": "relaxed structure and formation energy", "method": {"name": "r²SCAN+rVV10", "program": "dft"}, "notes": ["A learned potential took the relaxation's first steps, and DFT finished it. No distortion of lower symmetry was looked for, except any that an order of spins or orbitals brings, so the crystal may be unstable against one.", "The values with spin–orbit coupling rest on a further run, with no atom moved. All the others leave it out.", "The hull is built from a list of measured and predicted phases of these elements, in the same method. Most of those were relaxed by a learned potential and then loosely by DFT, which in a few left the potential's cell as it was.", "A label such as Cs1 counts that element's sites, in the structure's order.", "The formation energy is relative to bcc Cs and rhombohedral Sb."], "caution": "Some of these results are doubtful; see the notes after them.", "structure": {"cell": {"a": 6.547, "c": 11.599}, "sites": [["Cs", "2b", 0, 0, 0.25], ["Cs", "4f", "1/3", "2/3", 0.5843], ["Sb", "2c", "1/3", "2/3", 0.25]], "relaxed_in": "r²SCAN+rVV10", "before_relaxation": {"source": "a calculated one from the Open Quantum Materials Database", "space_group": "P6_3/mmc", "cell": {"a": 6.691, "c": 11.869}, "sites": [["Cs", "2b", 0, 0, 0.25], ["Cs", "4f", "1/3", "2/3", 0.5823], ["Sb", "2c", "1/3", "2/3", 0.25]]}}, "values": {"formation_energy_eV_per_atom": -0.55, "energy_above_hull_meV_per_atom": 29, "cohesive_energy_eV_per_atom": 1.83, "band_gap_eV": 0.28, "gap_is_direct": false, "least_direct_gap_eV": 0.52, "density_g_per_cm3": 4.01, "volume_Å3_per_atom": 53.83, "magnetic_order": "none", "formation_energy_with_spin_orbit_eV_per_atom": -0.553, "band_gap_with_spin_orbit_eV": 0.26, "least_direct_gap_with_spin_orbit_eV": 0.46, "dimensions_of_bonding": 3, "is_polar": false, "nearest_neighbours_Å": {"Cs–Sb": 3.78, "Cs–Cs": 3.84}, "neighbours": {"Cs1": "3 Sb at 3.78 Å and 6 Cs at 4.24 Å", "Cs2": "7 Cs (1 at 3.84, 3 at 4.24 and 3 at 4.26 Å) and 4 Sb (1 at 3.88 and 3 at 4.24 Å)", "Sb": "11 Cs (3 at 3.78, 2 at 3.88 and 6 at 4.24 Å)"}, "lowest_mixture_of_other_formulas": [{"formula": "Cs27Sb10", "space_group": "C2/m", "share_of_atoms": 0.925, "formation_energy_eV_per_atom": -0.559, "structure_is_by_analogy": true}, {"formula": "Cs", "share_of_atoms": 0.075}], "energy_above_that_mixture_meV_per_atom": -32}, "measured": ["Measured on Cs3Sb (cubic, approximately NaTl type): band gap 1.6 eV (p-type).", "Measured on Cs3Sb (alloy, Fd-3m): band gap 1.6 eV (300 K).", "Measured on Cs3Sb (phase not stated): density 4.54 g/cm³ (X-ray density)."], "notes_on_the_results": {"notes": ["With a gap as narrow as this crystal's, r²SCAN+rVV10 can put the wrong valley lowest, as it does in Ge.", "The crystal lies 29 meV per atom above another structure of this formula, one from our own calculations in space group Pmmn. That structure has a formation energy of −0.578 eV per atom and 47.7 Å³ per atom, and is listed with 8 atoms in its primitive cell. On its own mesh of k-points, that structure's gap is 1.1 eV in r²SCAN+rVV10.", "Another structure of this formula, one from the Materials Project in space group Fm-3m, lies 23 meV per atom below the crystal.", "The relaxed crystal is itself among the listed phases, one built by analogy with a form of Rb₃Sb.", "No moments survive from a start with parallel spins.", "The band gap is indirect, from M to Γ. The least direct gap lies at Γ.", "In r²SCAN+rVV10, a gap as narrow as this crystal's is often half the real one, or less."], "on_the_method": {"known_error": "On compounds with a large volume per atom in our tests, it missed measured formation enthalpies by 0.06 eV per atom and volumes by 1.7% on average. Its competing phases and elements may have used any of our builds. Put on one zero, their energies agreed within 0.13 meV per atom in nine of ten, but about one magnetic run in fifty ended in another state."}}, "run_times": {"relaxation_and_ground_state": ["The learned potential PET-MAD, first guess at the structure, which DFT may not use (8 atoms): 13 s on 4 vCPUs (AMD EPYC).", "r²SCAN+rVV10 single point, 4 runs (8 atoms): from 9 s (48 k-points, light settings) to 22 s (32 k-points, spin-polarised) on 4 vCPUs (Intel Xeon), summing to 57 s.", "r²SCAN+rVV10 relaxation, 2 runs (8 atoms): 5 s (144 k-points, 2 steps) and 11 s (75 k-points, 6 steps) on 16 vCPUs (Intel Xeon).", "r²SCAN+rVV10 single point with band energies (8 atoms, 75 k-points, bands at 48 k-points): 7 s on 16 vCPUs (Intel Xeon).", "r²SCAN+rVV10 single point with band energies (8 atoms, 75 k-points, bands at 8 k-points): 16 s on 4 vCPUs (Intel Xeon).", "r²SCAN+rVV10+SOC single point with band energies (8 atoms, 48 k-points, bands at 10 k-points): 8 s on 16 vCPUs (AMD EPYC).", "Together these used 14 vCPU-minutes."]}}